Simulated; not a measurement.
{"formula": "SnO2", "space_group": "Pa-3", "property": "point defect", "of": {"defect": "Cl on O's site"}, "method": {"name": "r²SCAN supercell at one k-point, searched from several starting structures in PBEsol, relaxed in VASP, given its energies by single points in our DFT code, corrected for its size, and set against HSE06's band edges", "program": "VASP 6.6.1 for the supercells' structures, with our DFT code for their energies, our DFT code for the band edges and the permittivity, and pydefect 0.10.1 for the correction", "known_error": "Twenty donors' levels were 0.15 eV from measured ones on average, but the seven deeper than 0.1 eV were 0.4 off and the worst 1.4; formation energies were 0.5 eV off for Schottky and Frenkel pairs, nearly all in halides, and a like calculation of neutral oxygen vacancies was 0.8 eV off. All those tests but the oxygen vacancies' had VASP's energies for the supercells, and not our DFT code's. The cells weren't relaxed again in our DFT code, which would usually change the energies only slightly."}, "notes": ["Charges from +1 to −1 were calculated, in a supercell of 96 atoms whose images lie 10.2 Å apart. There, at one mean-value k-point, away from Γ, VASP relaxed nine defect structures with PBEsol, and then, with r²SCAN, the best at each charge that the defect held. A relaxation stops, often at its first step in the second functional, once it is predicted to gain under 4 meV more in the first or 8 meV in the second, and that gain is counted. One that runs out of steps may have up to 50 meV left. The size correction (after Kumagai and Oba) uses a static permittivity of 21.", "The remaining notes are on the crystal's structure and ground state.", "The gap of an oxide of Zn, Cd, In or tetravalent Sn in r²SCAN is often half the real one."], "caution": "Some of these results are doubtful; see the notes after them.", "values": {"host_band_gap_eV": 2.57, "stable_charges": [1, 0], "further_charges_may_be_stable": true, "transition_levels": [{"charges": "+1/0", "above_valence_band_eV": 2.56, "below_conduction_band_eV": 0.01, "kind": "shallow donor"}], "formation_energy_with_fermi_level_at_valence_band_top_eV": {"+1": -0.22, "0": 2.34}, "formation_energy_with_fermi_level_in_mid_gap_eV": 1.07, "growth_for_these_energies": {"favours_the_defect": "most", "chemical_potentials_from_elements_at_0_K_eV": {"Cl": -1.55, "O": -2.49}, "in_equilibrium_with": ["solid SnCl₂ from the Materials Project"]}}, "measured": ["Measured on SnO2 (rutile, P42/mnm): defect level below the conduction band 0.12 eV (for Cl, donor)."], "structure": {"cell": {"a": 5.101}, "sites": [["Sn", "4a", 0, 0, 0], ["O", "8c", 0.3397, 0.3397, 0.3397]], "relaxed_in": "r²SCAN", "starting_structure": "a calculated one from the Materials Project"}, "ground_state": {"method": "r²SCAN", "program": "our DFT code", "energy_above_hull_meV_per_atom": 99, "magnetic_order": "none"}, "notes_on_the_results": {"notes": ["Aligned by the mean electrostatic potential, HSE06's valence-band top lies 0.85 eV below r²SCAN's, and its conduction-band bottom 0.09 eV above r²SCAN's, whose gap is 1.62 eV with the supercell's settings. These values leave out spin–orbit coupling, which hardly changes the ground state's gap. Unless it is said below, a deep level stays put while those edges move, so its depth changes by that edge's shift.", "The formation energies and levels are from single points in our DFT code with r²SCAN, at the same k-point, on the structures that VASP relaxed: the perfect cell's and the defect's at a charge of +1. The elements' energies are our DFT code's too, as the chemical potentials are. The structures, the spins, the orbitals that decide which states count and the band masses are VASP's. So are r²SCAN's own gap and band edges above.", "The level (+1/0) is shallow: no deeper state of its electron was found by a search that began in PBEsol, and a hydrogen-like model with a calculated band mass of 0.18 free-electron masses binds it by under 0.01 eV.", "At a charge of +1, it has 3 Sn at 2.41 Å and 7 O at 2.71 to 2.86 Å, where O had 3 Sn at 2.08 Å and 7 O at 2.71 to 2.83 Å.", "At a charge of −1 the extra electrons spread widely from each of the search's usual starting structures that settled in PBEsol, whose conduction band lies too low. So three distorted starting structures were relaxed again at a k-point where that band lies 1.59 eV higher. None gave a settled structure with those electrons localised in the gap. A DX centre isn't ruled out.", "Cl₂ and O₂ are taken as no richer than at 1000 K and 1 bar, and all else is at 0 K. With the Fermi level less than 0.22 eV above the valence-band top its energy is below zero, so it would form until it had pushed the Fermi level back. The supercell's shape and volume were held, and the strain around this Cl reaches its images, so the formation energies may be too high or too low.", "Only the nearest neighbours are listed, so longer bonds may be left out. HSE06 often makes so wide a gap too narrow, by a few tenths of an eV or, in the widest, by over 2 eV, so levels may lie further from one edge or both than is given, and one just inside the true gap may be missed. The edges' error also passes into the formation energies of charged states, and of those with a shallow or localised carrier.", "The remaining notes are on the crystal's structure and ground state.", "The crystal lies 99 meV per atom above another structure of this formula, one from the Materials Project in space group P4_2/mnm."]}, "run_times": {"this_property": ["Our DFT code, r²SCAN single point (12 atoms, 5×5×5 k-mesh): 7 s on 4 vCPUs (Intel Xeon).", "Our DFT code, HSE06 single point with band energies (12 atoms, 5×5×5 k-mesh, bands at 1 k-point): 22 s on 16 vCPUs (Intel Xeon).", "Our DFT code, r²SCAN single point with band energies (12 atoms, 128 k-points, bands at 4 k-points): 6 s on 4 vCPUs (Intel Xeon).", "Our DFT code, r²SCAN DFPT Γ-point phonons, permittivity and Born charges with their ground state (12 atoms, 108 k-points, further k-points of its own for the field's response): 27 s on 16 vCPUs (AMD EPYC).", "pydefect, finite-size charge corrections, 8 runs: 2 to 3 s each on 4 vCPUs, summing to 19 s.", "Our DFT code, r²SCAN single point, 2 runs (96 atoms, 1 k-point): 9 s and 29 s (charged cell) on 4 vCPUs.", "Its runs, timed or not, include those on the perfect crystal, and any on an element, but not those behind its hull of competing phases."]}}